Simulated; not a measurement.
{"formula": "NiPdPtZn", "space_group": "I-4m2", "property": "Bader charges", "method": {"name": "r²SCAN, with Bader's analysis of the density", "program": "our DFT code", "known_error": "In our tests on over 100 crystals, our DFT code's and VASP's mean charges of an element differed by 0.01 e in the median, and by about 0.3 e at most, in perchlorates, where our DFT code's match a calculation with all the electrons."}, "notes": ["A Bader charge is not an oxidation state: in a salt it's usually smaller, and in an alloy it also counts how the atoms share the space.", "Our own script averages the atoms' charges, and gives any maximum of the density on a bond between two like atoms of a non-metal or metalloid to those atoms.", "Electrons between the atoms, as in an electride, count as an atom's unless the density has a maximum there.", "The values leave out spin–orbit coupling.", "The remaining notes are on the crystal's structure and ground state.", "r²SCAN can give a metal moments that are too large, or that the real one lacks, and can choose the wrong order."], "structure": {"cell": {"a": 3.954, "c": 6.93}, "sites": [["Ni", "2a", 0, 0, 0], ["Pd", "2c", 0, 0.5, 0.25], ["Pt", "2d", 0, 0.5, 0.75], ["Zn", "2b", 0, 0, 0.5]], "relaxed_in": "r²SCAN", "starting_structure": "a calculated one from the Alexandria database"}, "values": {"mean_charges_e": {"Ni": 0.35, "Pd": -0.25, "Pt": -0.69, "Zn": 0.59}, "mean_basin_volumes_Å3": {"Ni": 10.7, "Pd": 15.2, "Pt": 18.1, "Zn": 10.3}}, "ground_state": {"method": "r²SCAN", "program": "our DFT code", "energy_above_hull_meV_per_atom": 41, "magnetic_order": "ferromagnetic"}, "run_times": {"this_property": ["Our DFT code, r²SCAN single point with Bader charges (4 atoms, 3,888 k-points, spin-polarised): 2.2 min on 4 vCPUs (AMD EPYC)."]}}